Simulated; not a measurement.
{"material": "amorphous SiO₂/largely crystalline HfO₂ with an oxide layer of 75% Ti and 25% Y", "family": "dipole layers between amorphous silica and largely crystalline hafnia", "design": {"dopant": "Ti", "codopant": "Y", "share": 25}, "added_cations_1e14_per_cm2": {"Ti": 5.44, "Y": 1.81}, "method": "Learned potentials made this structure. NEP89 quenched the two films, and PET-MAD relaxed them, and then, with every mass set to 25 u, melted the middle of the stack at 5000 K, held it at 3200 K for 4.5 ps, cooled it to 1400 K in 9 ps and then to 100 K, and relaxed it. r²SCAN at 500 eV (PAW, Γ point, dipole correction) then relaxed it for up to 12 steps, towards 0.12 eV/Å. Atoms tagged 0 stayed where the potentials put them, and those tagged 2 moved as one body. The undoped stacks' and crystalline oxides' values were calculated beforehand in the DFT code, with the same PAW files. A threshold shift is the vacuum step of a blank, which is the same stack with a layer of HfO₂, less this stack's.", "check_against_measurements": "This method missed its check: for six elements, differences between mean shifts were 0.32 V off, where 0.25 was allowed and predicting no change gives 0.44. That supports a large change's direction, and not its size. The other quantities are unchecked. Measured with Ti alone, in other stacks: about +0.25 V for 1 nm of its oxide (Maeng et al., Applied Physics Letters 96, 082905, 2010). Measured with Y alone, in other stacks: −0.14 V for 0.1 nm of its oxide, and −0.22 V for 0.7 nm (Zheng et al., IEEE Transactions on Electron Devices, 2022).", "limits": "There is no silicon channel, gate metal or fixed charge, and the layer was put at the interface by hand. The potentials have no explicit long-range electrostatics. PET-MAD's energies favour large dipoles more than r²SCAN's do, so it probably exaggerates differences between layers. The slab's free faces can set its gap. The melt's height is fixed by an assumed volume for each oxide, which the added thickness mostly repeats.", "note": "This is one small glass. Its step scatters from glass to glass by 0.6 to 1.2 V, depending on the layer, so only the mean of many is a prediction. A state's shares are as the DFT code divides it among the atoms, and another division would give other shares.", "zero_of_the_shifts": "The blank only adds HfO₂ to HfO₂, which should shift nothing, yet its vacuum step lies 0.26 ± 0.05 V from that of the stack with no layer, for an unknown cause. So the zero of these shifts is unsure by about that much, and those from the blank were mostly more negative than the measured ones. This layer's mean shift is negative from the blank and positive from the stack with no layer, so the calculation doesn't show which way it moves a threshold.", "threshold_shift_of_all_cells_V": {"mean": -0.105, "standard_error": 0.063, "cells": 127, "mean_from_the_stack_with_no_layer": 0.158}, "r2SCAN": {"vacuum_step_hafnia_less_silica_eV": -2.409, "slab_gap_eV": 2.973, "highest_filled_state_shares": {"Si": 0.03, "O": 0.95, "Hf": 0.0, "Ti": 0.0, "Y": 0.01}, "lowest_empty_state_shares": {"Si": 0.0, "O": 0.2, "Hf": 0.03, "Ti": 0.77, "Y": 0.0}, "threshold_shift_V": 1.013, "largest_force_left_eV_per_angstrom": 0.373, "dopants": {"Ti": {"effective_coordination_number": 4.08, "oxygen_bond_angstrom": 1.864, "share_of_its_oxygens_on_Si": 0.33, "share_of_its_oxygens_on_Hf": 0.67}, "Y": {"effective_coordination_number": 4.04, "oxygen_bond_angstrom": 2.17, "share_of_its_oxygens_on_Si": 0.78, "share_of_its_oxygens_on_Hf": 0.33}}, "Si_O_Si_bridges": 39, "oxygens_on_one_Si": 18, "O_O_bonds": 0}, "structure_from_the_learned_potentials": {"cell_angstrom": [10.5, 10.5, 29.0], "elements": "Si O O Si O O O O O O O O O O Si O O O O Si O Si O Si O O O Si O O Si O Si Si O O O O O Si O O Si Si Si Si Si O O O O O O Si Si O O O Si Si Si Si O O O O O O Si Si O O O O Hf O O Hf Hf O O Hf O O O O O Hf Hf O O Hf Hf O O Hf O O O O O Hf O O O Hf Hf Hf O O Hf O O O Hf O O O O O O O O Hf O Hf Hf Hf Hf O O O O O O O O Hf Hf Hf Hf O O O O O O O O Ti O O O O Ti Ti O O Ti O Ti Ti Y O O Y O", "tags": "10011111001101001000000010101101100110010001010000011001001111001111100122122122222111111222112121112121222112121222112211221121211122121222111111111111111111111111111", "positions_angstrom": [[5.755, 5.651, 9.886], [6.033, 1.217, 6.33], [3.886, 8.082, 8.646], [6.537, 3.069, 11.422], [2.655, 3.192, 12.31], [8.748, 5.674, 12.394], [9.75, 0.687, 9.9], [7.701, 2.034, 10.949], [4.447, 2.524, 8.057], [1.002, 2.716, 5.293], [5.042, 2.49, 11.211], [7.406, 9.137, 14.861], [8.086, 0.843, 8.016], [1.53, 8.037, 9.801], [3.244, 1.565, 8.586], [6.092, 9.52, 7.862], [10.344, 7.418, 11.595], [9.304, 9.105, 8.065], [6.905, 5.936, 6.059], [1.547, 9.244, 5.897], [5.449, 5.414, 8.309], [9.769, 4.477, 8.526], [0.288, 3.91, 7.426], [2.596, 6.413, 6.02], [8.42, 1.526, 14.484], [10.462, 9.365, 5.618], [7.886, 9.415, 10.153], [6.982, 0.121, 7.032], [4.371, 5.648, 10.67], [6.662, 4.441, 10.576], [2.14, 1.703, 5.908], [10.293, 2.727, 11.357], [6.672, 8.485, 10.721], [4.805, 9.402, 8.833], [7.857, 9.764, 5.964], [9.055, 3.148, 9.068], [2.469, 7.49, 12.228], [8.753, 5.523, 7.836], [1.642, 5.239, 5.422], [3.536, 2.026, 11.523], [5.622, 3.816, 6.157], [9.032, 7.354, 6.001], [8.516, 5.862, 6.272], [5.999, 9.855, 14.894], [4.952, 2.414, 6.506], [4.909, 6.588, 18.06], [9.152, 8.893, 6.43], [4.192, 6.049, 6.0], [2.104, 0.169, 5.356], [2.278, 7.878, 5.315], [9.487, 4.816, 5.411], [2.787, 1.887, 10.085], [1.085, 9.64, 12.058], [5.515, 5.344, 6.673], [2.284, 7.912, 8.397], [5.338, 9.376, 10.352], [2.138, 6.531, 7.575], [2.01, 1.713, 7.544], [8.747, 10.225, 9.073], [1.286, 8.184, 11.409], [10.039, 5.819, 11.473], [9.183, 2.147, 10.305], [3.814, 0.082, 8.424], [1.738, 9.137, 7.5], [10.207, 5.278, 9.915], [4.747, 8.974, 14.259], [6.588, 7.052, 9.938], [6.77, 3.356, 15.556], [6.938, 2.192, 14.369], [0.465, 4.179, 5.836], [3.65, 2.209, 5.558], [5.927, 0.935, 14.443], [7.34, 10.116, 23.64], [2.093, 3.105, 23.658], [7.41, 8.202, 19.599], [2.093, 10.11, 23.646], [4.536, 6.602, 23.707], [2.227, 8.444, 19.409], [5.965, 3.105, 22.166], [9.78, 3.109, 23.704], [7.34, 3.112, 23.634], [0.72, 10.11, 22.174], [9.782, 6.612, 23.698], [8.75, 6.557, 19.579], [6.243, 10.043, 19.96], [8.704, 3.139, 19.684], [6.221, 3.175, 19.976], [2.183, 10.332, 13.567], [10.181, 3.14, 18.305], [2.092, 6.612, 23.656], [4.536, 3.1, 23.702], [0.722, 3.111, 22.183], [2.133, 4.956, 19.608], [9.512, 2.947, 16.445], [10.105, 4.86, 21.888], [4.917, 10.102, 18.347], [2.129, 8.358, 21.694], [0.938, 10.193, 19.87], [3.32, 8.836, 17.682], [3.811, 1.345, 17.998], [7.377, 8.359, 21.689], [8.59, 4.659, 15.622], [10.103, 8.361, 21.882], [6.997, 5.834, 15.089], [2.132, 4.862, 21.701], [8.635, 8.36, 23.271], [3.384, 1.352, 23.279], [7.701, 1.304, 19.601], [3.478, 3.356, 19.439], [7.378, 4.868, 21.685], [5.062, 2.985, 18.221], [4.536, 10.102, 23.704], [5.763, 5.12, 18.071], [9.782, 10.11, 23.697], [8.632, 1.36, 23.268], [7.376, 1.361, 21.682], [0.706, 4.979, 18.149], [6.277, 6.513, 20.15], [10.104, 1.363, 21.884], [4.849, 1.353, 21.883], [3.445, 10.133, 19.831], [9.577, 6.391, 15.876], [4.854, 4.856, 21.891], [3.384, 8.352, 23.28], [8.544, 4.863, 17.715], [7.454, 4.91, 19.541], [8.632, 4.86, 23.271], [2.376, 1.441, 19.529], [5.966, 10.106, 22.172], [2.25, 8.721, 14.951], [6.335, 1.352, 18.127], [4.185, 3.551, 16.46], [2.128, 1.365, 21.694], [4.852, 8.354, 21.889], [5.754, 7.99, 18.317], [7.342, 6.611, 23.65], [0.738, 1.357, 13.587], [0.723, 6.611, 22.179], [5.971, 6.606, 22.177], [3.388, 4.853, 23.284], [9.88, 6.704, 17.832], [3.542, 6.452, 18.992], [1.183, 6.691, 20.097], [1.358, 1.931, 17.805], [9.803, 3.694, 14.02], [6.839, 8.218, 12.266], [9.348, 1.048, 18.289], [4.46, 5.134, 14.076], [0.993, 3.114, 20.051], [10.101, 2.126, 14.869], [6.727, 3.115, 13.045], [5.281, 9.821, 16.397], [0.859, 5.062, 12.233], [4.481, 6.642, 16.441], [2.635, 2.263, 16.266], [5.332, 4.978, 15.496], [1.44, 3.095, 15.318], [8.72, 9.919, 20.062], [0.782, 3.255, 12.696], [8.678, 8.514, 17.964], [3.763, 8.51, 15.783], [9.881, 9.838, 18.692], [8.043, 7.39, 13.699], [3.488, 0.698, 12.404], [2.836, 0.805, 15.33], [3.173, 5.539, 12.32], [0.649, 8.34, 18.12]]}, "structure_after_r2SCAN": {"cell_angstrom": [10.5, 10.5, 29.0], "elements": "Si O O Si O O O O O O O O O O Si O O O O Si O Si O Si O O O Si O O Si O Si Si O O O O O Si O O Si Si Si Si Si O O O O O O Si Si O O O Si Si Si Si O O O O O O Si Si O O O O Hf O O Hf Hf O O Hf O O O O O Hf Hf O O Hf Hf O O Hf O O O O O Hf O O O Hf Hf Hf O O Hf O O O Hf O O O O O O O O Hf O Hf Hf Hf Hf O O O O O O O O Hf Hf Hf Hf O O O O O O O O Ti O O O O Ti Ti O O Ti O Ti Ti Y O O Y O", "tags": "10011111001101001000000010101101100110010001010000011001001111001111100122122122222111111222112121112121222112121222112211221121211122121222111111111111111111111111111", "positions_angstrom": [[5.929, 5.71, 9.816], [6.033, 1.217, 6.33], [3.886, 8.082, 8.646], [6.787, 3.153, 11.312], [3.081, 3.273, 12.251], [9.086, 5.61, 12.764], [9.864, 0.66, 9.821], [8.01, 2.121, 11.036], [4.447, 2.524, 8.057], [1.002, 2.716, 5.293], [5.35, 2.466, 11.046], [7.497, 9.45, 14.369], [8.086, 0.843, 8.016], [1.511, 7.965, 9.807], [3.244, 1.565, 8.586], [6.092, 9.52, 7.862], [10.455, 7.382, 11.733], [9.304, 9.105, 8.065], [6.905, 5.936, 6.059], [1.547, 9.244, 5.897], [5.449, 5.414, 8.309], [9.769, 4.477, 8.526], [0.288, 3.91, 7.426], [2.596, 6.413, 6.02], [8.525, 1.585, 14.308], [10.462, 9.365, 5.618], [7.933, 9.494, 10.185], [6.982, 0.121, 7.032], [4.629, 5.778, 10.731], [6.895, 4.519, 10.458], [2.14, 1.703, 5.908], [10.695, 2.756, 11.024], [6.75, 8.46, 10.612], [4.805, 9.402, 8.833], [7.857, 9.764, 5.964], [9.081, 3.113, 8.997], [2.669, 7.82, 12.213], [8.753, 5.523, 7.836], [1.642, 5.239, 5.422], [3.838, 2.07, 11.42], [5.622, 3.816, 6.157], [9.032, 7.354, 6.001], [8.516, 5.862, 6.272], [6.057, 10.078, 14.491], [4.952, 2.414, 6.506], [5.425, 6.663, 17.935], [9.152, 8.893, 6.43], [4.192, 6.049, 6.0], [2.104, 0.169, 5.356], [2.278, 7.878, 5.315], [9.487, 4.816, 5.411], [2.909, 1.964, 10.088], [1.142, 9.713, 12.022], [5.515, 5.344, 6.673], [2.284, 7.912, 8.397], [5.374, 9.321, 10.344], [2.138, 6.531, 7.575], [2.01, 1.713, 7.544], [8.782, 10.251, 9.052], [1.321, 8.252, 11.39], [10.241, 5.733, 11.588], [9.418, 2.156, 10.233], [3.814, 0.082, 8.424], [1.738, 9.137, 7.5], [10.115, 5.269, 10.001], [4.769, 9.208, 13.876], [6.751, 7.111, 9.702], [7.067, 3.532, 15.394], [7.101, 2.358, 14.221], [0.465, 4.179, 5.836], [3.65, 2.209, 5.558], [5.968, 1.196, 14.235], [7.78, 10.216, 23.177], [2.532, 3.205, 23.194], [7.871, 8.317, 19.142], [2.532, 10.21, 23.182], [4.976, 6.702, 23.243], [2.582, 8.531, 19.038], [6.405, 3.206, 21.703], [10.22, 3.209, 23.24], [7.78, 3.213, 23.17], [1.16, 10.211, 21.711], [10.221, 6.712, 23.234], [9.15, 6.68, 19.195], [6.688, 10.172, 19.549], [9.154, 3.255, 19.126], [6.686, 3.211, 19.493], [2.769, 9.883, 13.272], [10.653, 3.225, 17.771], [2.532, 6.712, 23.193], [4.976, 3.2, 23.238], [1.162, 3.212, 21.72], [2.559, 5.043, 19.158], [9.867, 3.268, 15.981], [10.545, 4.96, 21.425], [5.314, 10.194, 17.992], [2.568, 8.458, 21.231], [1.344, 10.301, 19.427], [3.687, 8.904, 17.389], [4.214, 1.403, 17.543], [7.817, 8.46, 21.226], [8.971, 4.882, 14.883], [10.543, 8.462, 21.419], [7.297, 6.05, 14.79], [2.571, 4.963, 21.238], [9.075, 8.461, 22.808], [3.824, 1.453, 22.816], [8.118, 1.428, 19.113], [3.912, 3.44, 18.974], [7.818, 4.968, 21.222], [5.478, 3.033, 17.707], [4.975, 10.203, 23.241], [6.153, 5.149, 17.668], [10.221, 10.211, 23.234], [9.071, 1.46, 22.805], [7.815, 1.461, 21.219], [1.115, 5.086, 17.692], [6.6, 6.587, 19.602], [10.544, 1.464, 21.421], [5.288, 1.454, 21.419], [3.866, 10.258, 19.459], [9.978, 6.543, 15.359], [5.294, 4.957, 21.428], [3.824, 8.452, 22.816], [8.859, 5.168, 17.215], [7.906, 4.988, 19.019], [9.072, 4.96, 22.808], [2.81, 1.552, 19.08], [6.406, 10.206, 21.708], [2.559, 8.412, 14.881], [6.748, 1.384, 17.652], [4.499, 3.581, 16.028], [2.568, 1.465, 21.231], [5.292, 8.454, 21.425], [6.187, 8.161, 17.927], [7.782, 6.712, 23.187], [0.913, 1.418, 13.282], [1.162, 6.711, 21.716], [6.411, 6.707, 21.713], [3.827, 4.954, 22.821], [10.225, 6.755, 17.354], [4.0, 6.56, 18.764], [1.576, 6.762, 19.66], [1.764, 1.983, 17.355], [10.098, 3.56, 13.568], [6.94, 7.988, 12.102], [9.751, 1.136, 17.754], [4.712, 5.454, 13.932], [1.426, 3.216, 19.592], [10.273, 2.076, 14.536], [6.903, 3.339, 12.933], [5.518, 9.853, 16.016], [1.147, 5.068, 12.132], [4.875, 6.716, 16.303], [2.988, 2.209, 15.769], [5.691, 5.164, 15.276], [1.814, 3.118, 14.903], [9.155, 10.033, 19.582], [1.174, 3.082, 12.471], [9.069, 8.608, 17.485], [4.102, 8.419, 15.613], [10.304, 9.93, 18.206], [8.37, 7.707, 13.506], [3.758, 0.676, 12.184], [2.94, 0.633, 14.938], [3.339, 5.701, 12.287], [1.023, 8.419, 17.734]]}, "run_times": ["melt and quench of 2 cells with the learned potential PET-MAD, 64 runs (167 atoms): 3,027 to 7,310 s each on 4 vCPUs (AMD EPYC, Intel Xeon).", "r²SCAN relaxation, 128 runs (167 atoms): 113 to 884 s each on 16 vCPUs (AMD EPYC, Intel Xeon).", "HSE06 single point, 4 runs (167 atoms): 478 to 940 s each on 16 vCPUs (AMD EPYC, Intel Xeon)."]}